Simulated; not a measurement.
{"formula": "Ba4NiTa10O30", "space_group": "C2", "property": "refractive index and optical absorption", "method": {"name": "r²SCAN+U by independent particles, moved to HSE06's gap, without excitons, local fields, phonons or spin–orbit coupling", "program": "dft", "known_error": "We have no test on magnets, and in our tests on 54 other crystals with direct gaps over 1.2 eV, it missed the refractive index measured below the gap by 3% on average."}, "notes": ["In a magnet one shift for all transitions is crude, and those within an ion's own shell, which colour many such crystals, are missing.", "The onsets share the error of HSE06's gap. In our tests on 44 magnetic insulators of 3d metals, HSE06 missed the measured gap, mostly an edge of absorption, by 0.7 eV on average, and was usually too wide.", "Coordinates of k are in the reciprocal axes of the conventional cell.", "The remaining notes are on the crystal's structure and ground state.", "In our tests on oxides of divalent Mn or Ni, the gap in r²SCAN with a U was mostly too narrow, by up to 1.8 eV.", "r²SCAN+U can choose the wrong magnetic order, or give one to a crystal that really has none.", "With a U, an order of the d orbitals can distort a crystal far more than it really does."], "caution": "The crystal's structure or ground state is in some doubt; see the notes after the results.", "values": {"refractive_index_at_long_wavelengths": 2.12, "electronic_permittivity": 4.48, "refractive_index_at_589_nm": 2.17, "refractive_index_at_589_nm_by_polarisation": {"perpendicular to the bc plane": 2.15, "along b": 2.17, "along c": 2.2}, "birefringence_at_long_wavelengths": 0.041, "birefringence_at_589_nm": 0.049, "abbe_number": 27, "onset_of_direct_absorption_at_1_per_μm_eV": 4.33, "onset_above_band_gap_eV": 0.4, "onset_of_direct_absorption_at_10_per_μm_eV": 4.93, "direct_absorption_at_589_nm_per_μm": 0, "efficiency_of_an_ideal_solar_cell_0.5_μm_thick_by_direct_absorption_percent": 0.0}, "structure": {"cell": {"a": 12.816, "b": 15.197, "c": 7.797, "beta": 127.18}, "sites": [["Ba", "2a", 0, 0, 0], ["Ba", "2a", 0, 0.4093, 0], ["Ba", "2b", 0, 0.0133, 0.5], ["Ba", "2b", 0, 0.4195, 0.5], ["Ni", "2a", 0, 0.7372, 0], ["Ta", "4c", 0.0001, 0.2085, 0.7493], ["Ta", "4c", 0.1821, 0.5868, 0.9352], ["Ta", "4c", 0.1846, 0.5848, 0.4365], ["Ta", "4c", 0.1865, 0.8383, 0.9361], ["Ta", "4c", 0.1868, 0.8367, 0.4401], ["O", "2a", 0, 0.2267, 0], ["O", "2b", 0, 0.1895, 0.5], ["O", "4c", 0.0002, 0.8742, 0.2852], ["O", "4c", 0.0006, 0.537, 0.2355], ["O", "4c", 0.1279, 0.1114, 0.3583], ["O", "4c", 0.1293, 0.3022, 0.4068], ["O", "4c", 0.1296, 0.7067, 0.9201], ["O", "4c", 0.1324, 0.1141, 0.9029], ["O", "4c", 0.1321, 0.301, 0.8519], ["O", "4c", 0.1388, 0.8377, 0.142], ["O", "4c", 0.1406, 0.7051, 0.3596], ["O", "4c", 0.1648, 0.5797, 0.666], ["O", "4c", 0.1991, 0.5616, 0.1987], ["O", "4c", 0.2053, 0.8311, 0.707], ["O", "4c", 0.2462, 0.9555, 0.0164], ["O", "4c", 0.2469, 0.9547, 0.4784]], "relaxed_in": "r²SCAN+U (U = 2.4 eV on Ni)", "starting_structure": "a calculated one from the Materials Project"}, "ground_state": {"method": "r²SCAN+U", "program": "dft", "energy_above_hull_meV_per_atom": 25, "magnetic_order": "ferromagnetic", "kind_of_order_is_decided_in_this_method": false}, "notes_on_the_results": {"notes": ["Every transition is moved up by 0.98 eV, which makes the least direct gap 4.00 eV, as in HSE06. The band gap in HSE06 is 3.93 eV, and without phonons nothing is absorbed between the two. The calculated cell is nearly 2 copies of a smaller one, whose bands it folds together, so the least direct gap here may be an indirect gap of that smaller cell.", "The transition across r²SCAN+U's least direct gap, at a point near k = (0.45, 0, 0) in this cell's folded zone, is forbidden or nearly so: its Kane energy 2|p|²/m is under 0.01 eV. The first transition at that point whose mean Kane energy is 1 eV or more lies 0.84 eV higher.", "Direct absorption that is under 1 per μm, but can still matter in a thick piece, begins at the least direct gap of 4.00 eV.", "Some polarisation reaches 1 per μm at 4.31 eV, and at 4.39 eV all of them do, a spread of 0.08 eV. The first polarisation lies perpendicular to the bc plane and the last at 13° from c, 75° apart.", "Up to 11 eV, the mean ε₂, smoothed by 0.1 eV, has a peak of 6.4 at 6.9 eV.", "The remaining notes are on the crystal's structure and ground state.", "The crystal's relaxation began in space group Imm2 with 45 atoms in the primitive cell, and didn't keep that symmetry.", "The magnetic order is undecided, since the lowest states are too close to rank with confidence. The spins lie 7.8 Å or more apart and hardly couple, so they would be paramagnetic at all but the lowest temperatures.", "The gap depends on the order: in r²SCAN+U and on the same k-points, another state, with opposed spins and no net moment, has a gap that is 0.08 eV wider."]}, "run_times": {"this_property": ["HSE06 single point with band energies (45 atoms, 18 k-points, bands at 5 k-points, spin-polarised): 2.5 min on 32 vCPUs (AMD EPYC).", "r²SCAN+U single point with independent-particle optics (45 atoms, 72 k-points, 36-point k-mesh for the optics, 391 bands, k·p interpolation between the k-points, spin-polarised): 6.0 min on 16 vCPUs (AMD EPYC).", "r²SCAN+U single point with independent-particle optics (45 atoms, 72 k-points, 1 k-point for the optics, 145 empty bands, spin-polarised): 4.2 min on 16 vCPUs (AMD EPYC).", "Together these used 4.0 vCPU-hours."]}}